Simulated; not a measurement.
{"film": "amorphous In–Ga–Zn oxide (In:Ga:Zn = 4:2:3)", "defect": "an oxygen vacancy", "method": "Plane-wave PAW DFT in VASP 6.6.1, with the potentials In_d, Ga_d_GW, Zn, O and H, at 450 eV, in a periodic amorphous cell of about 72 metal atoms, made self-consistent at the one k-point (¼, ¼, ¼). Each run begins with a rough one in PBEsol, which in a charged cell gives a BRMIX warning, as it starts from neutral atoms. Every run is a single point at a structure that r²SCAN relaxed in our DFT code, in a cell that a learned potential had quenched. A defect's structure is a minimum from a search about one site. It needn't be the lowest there, nor its charge the stable one. The cell has one defect for about 100 O, and a uniform background cancels any charge. Its O are matched to the perfect film's by the least movement, which also names any vacant site, and a distance from the defect is from the nearest of that site and its H. The O K edge is the absorption of X-rays by one O's 1s electron, in the dipole approximation, as the mean of three polarisations. The cell is made self-consistent, without spin, with a whole 1s electron or half of one taken from that O and from the cell, in the meta-GGA r²SCAN or LAK. With that density held, the empty levels are found at four special k-points. A line's energy is its level, plus the cost in total energy of the whole hole in the same functional, plus one constant for each method, which puts crystalline ZnO's highest peak at 537.6 eV, the median of seven published spectra, which span 1.1 eV. Lines are Gaussians, 1 eV wide at half height, and there are no vibrations or excitations of a second electron. Everything is for 528 to 548 eV. The edge is where the cross-section first reaches 0.25 Mb, the mean energy is weighted by it, and a peak is a maximum that stands out by 3% of the highest. An initial-state shift is the depth of r²SCAN's 1s level with no hole, less the mean in the perfect cell. For that, the levels of the half of the atoms that lie furthest from the defect are aligned with the perfect cell's. The O is the hydroxyl's, or at a vacancy the one within 4 Å whose level the vacancy changes most, up or down. It's compared with the O at the same site of the perfect film. A film's spectrum would be the mean over all its O. In, Ga and Zn count as bonded to O within 2.65, 2.35 and 2.5 Å, and to H within 2.45, 2.2 and 2.25, and H to O within 1.3.", "film's_making": "The film is modelled by 6 cubic, periodic and stoichiometric cells of 168 atoms, with no surface and no hydrogen of their own. A learned potential cooled each from a melt, at 10 K/ps from 1,900 to 700 K, at no pressure. 2 more of this film's cells were dropped for beginning to crystallise. r²SCAN relaxed the cells to zero pressure, though a cube keeps a shear stress of about 1 GPa, and aged them: it put a vacancy (neutral, and +2) or a proton at each O, or a hydride beside each metal atom, relaxed, undid that and relaxed again, and kept any form that was over 0.04 eV lower with no O–O or metal–metal bond. A wider search can still find lower ones. A sputtered or ALD film isn't made so, and its structure may differ.", "known_errors": "At three sites in r²SCAN with a whole hole, a 3×3×3 mesh in place of the four k-points changed the cross-section by 1% on average, and moved the edge and peaks by at most 0.1 eV, though a faint peak can come or go. No larger cell was tried, and no second code has repeated a spectrum.", "lab_check": "Six measured peaks of crystalline β-Ga₂O₃, In₂O₃ and Mg(OH)₂ were compared with our nearest ones. On the scale that we had fixed beforehand, from the highest peaks of ZnO and MgO, r²SCAN's with a whole hole were 1.0 eV off on average, or 30% of the peaks' spacing, which misses our bar of 15%. That matched different peaks of MgO, so after seeing the spectra we set the scale here on ZnO alone. On it the miss is 0.5 eV (15%) with a whole hole in either functional, which is no fresh test. Half a hole does as well on the oxides, but gives no separate first peak in the hydroxide. The heights weren't checked, and we found no measured spectrum of a film like these or of a defect.", "series": "O K edges: oxygen vacancies in amorphous In–Ga–Zn oxide (In:Ga:Zn = 4:2:3)", "cell": {"name": "cell 1, site 167", "atoms_with_no_defect": "In32 Ga16 Zn24 O96", "side_Å": 12.83, "film's_density_g/cm³": 6.04}, "charge": "0", "metals_about_the_vacant_site_in_the_perfect_film": "In2Ga", "atoms_within_4_Å_of_the_defect_or_described_below,_by_their_numbers_in_this_cell,_xyz_in_Å": "the vacant site: 0.00 0.00 0.00; Ga 38: 1.28 0.18 -0.92; In 27: -1.26 -1.14 -0.47; In 10: 0.48 -0.08 1.86; O 88: 2.10 1.08 0.53; O 90: -1.15 1.99 -1.42; O 160: -0.65 1.72 2.09; O 105: 2.38 -1.26 -1.14; O 111: -0.96 -1.02 -2.63; O 125: 0.37 -2.93 -0.40; O 141: -2.58 -0.51 1.47; O 128: 1.34 1.08 -2.53; In 11: -0.75 3.03 0.36; O 157: 2.11 -1.60 1.81; Ga 33: 2.08 -2.50 0.18; O 142: -3.24 -0.03 -1.09; In 30: -0.72 0.98 -3.28; O 153: -0.32 -1.58 3.12; O 150: -2.15 -2.88 0.33; Zn 70: -2.67 1.36 2.00; Ga 35: -2.99 1.83 -1.41; O 112: 2.06 0.76 3.22; O 130: -2.89 2.58 0.52", "O": "atom 88", "is": "the most changed O within 4 Å", "neighbours_(and_how_many_O_each_metal_has)": "Ga at 1.90 Å (3 O), In at 2.07 Å (5 O), In at 2.33 Å (6 O), In at 2.40 Å (5 O)", "from_the_defect_Å": 2.42, "in_the_perfect_film": "Ga at 1.87 Å (4 O), In at 2.04 Å (5 O), In at 2.19 Å (6 O)", "moved_from_there_Å": 0.4, "initial-state_shift_in_r²SCAN_eV": 0.46, "of_which_the_change_from_the_perfect_film_eV": 0.2, "absorption_in_the_perfect_film": {"cross-section_in_Mb_at_every_0.5_eV_from_528_eV": {"r²SCAN, whole hole": "0.00 0.00 0.00 0.00 0.00 0.01 0.03 0.08 0.21 0.42 0.65 0.83 0.98 1.00 0.85 0.75 0.79 0.87 0.93 0.90 0.76 0.72 0.72 0.64 0.51 0.44 0.41 0.38 0.34 0.32 0.31 0.29 0.32 0.35 0.35 0.34 0.34 0.34 0.35 0.36 0.35", "r²SCAN, half a hole": "0.00 0.00 0.00 0.00 0.00 0.02 0.06 0.13 0.25 0.41 0.57 0.74 0.86 0.93 0.89 0.84 0.89 1.01 1.07 1.00 0.98 1.05 1.00 0.82 0.69 0.62 0.57 0.49 0.44 0.42 0.36 0.35 0.38 0.40 0.40 0.40 0.39 0.40 0.41 0.40 0.40", "LAK, whole hole": "0.00 0.00 0.00 0.00 0.00 0.01 0.03 0.09 0.21 0.42 0.63 0.81 0.98 1.00 0.83 0.74 0.77 0.84 0.89 0.86 0.73 0.69 0.70 0.63 0.51 0.43 0.39 0.37 0.34 0.31 0.31 0.30 0.32 0.35 0.35 0.34 0.33 0.33 0.34 0.36 0.34"}, "peaks_in_eV_(and_Mb)": {"r²SCAN, whole hole": "534.3 (1.02), 537.1 (0.94)", "r²SCAN, half a hole": "534.5 (0.93), 536.9 (1.07), 538.6 (1.06)", "LAK, whole hole": "534.3 (1.02), 537.1 (0.89)"}, "edge_eV": {"r²SCAN, whole hole": 532.12, "r²SCAN, half a hole": 531.99, "LAK, whole hole": 532.11}, "mean_energy_eV": {"r²SCAN, whole hole": 538.48, "r²SCAN, half a hole": 538.75, "LAK, whole hole": 538.47}}, "absorption_with_the_defect": {"cross-section_in_Mb_at_every_0.5_eV_from_528_eV": {"r²SCAN, whole hole": "0.00 0.00 0.00 0.00 0.00 0.02 0.08 0.21 0.38 0.69 1.02 0.92 0.57 0.48 0.61 0.78 0.94 0.98 0.96 0.88 0.72 0.67 0.68 0.58 0.46 0.42 0.40 0.37 0.33 0.32 0.31 0.31 0.35 0.35 0.33 0.32 0.33 0.34 0.34 0.34 0.32", "r²SCAN, half a hole": "0.00 0.00 0.00 0.00 0.02 0.06 0.14 0.27 0.45 0.72 1.02 0.93 0.62 0.54 0.64 0.85 1.02 1.11 1.11 0.99 0.95 1.00 0.91 0.72 0.61 0.57 0.51 0.46 0.42 0.38 0.36 0.40 0.42 0.40 0.37 0.37 0.38 0.38 0.38 0.36 0.36", "LAK, whole hole": "0.00 0.00 0.00 0.00 0.00 0.02 0.10 0.23 0.39 0.68 1.00 0.88 0.55 0.49 0.62 0.78 0.89 0.92 0.91 0.84 0.69 0.65 0.65 0.57 0.46 0.41 0.39 0.37 0.33 0.32 0.31 0.31 0.34 0.34 0.33 0.31 0.32 0.33 0.33 0.33 0.32"}, "peaks_in_eV_(and_Mb)": {"r²SCAN, whole hole": "533.1 (1.05), 536.5 (0.98), 544.2 (0.35)", "r²SCAN, half a hole": "533.1 (1.05), 536.8 (1.13), 538.5 (1.00), 543.9 (0.42)", "LAK, whole hole": "533.1 (1.02), 536.5 (0.92), 544.3 (0.34)"}, "edge_eV": {"r²SCAN, whole hole": 531.63, "r²SCAN, half a hole": 531.44, "LAK, whole hole": 531.59}, "mean_energy_eV": {"r²SCAN, whole hole": 538.29, "r²SCAN, half a hole": 538.4, "LAK, whole hole": 538.27}}, "change_from_the_perfect_film_eV": {"edge": {"r²SCAN, whole hole": -0.48, "r²SCAN, half a hole": -0.55, "LAK, whole hole": -0.52}, "mean energy": {"r²SCAN, whole hole": -0.19, "r²SCAN, half a hole": -0.35, "LAK, whole hole": -0.2}}, "run_times": ["r²SCAN ground state, with core levels and field gradients, in VASP, 2 runs (167 to 168 atoms): 425 to 836 s each on 16 vCPUs (AMD EPYC, Intel Xeon).", "r²SCAN single point with a core hole, and its absorption at that density, in VASP, 2 runs (167 to 168 atoms): 2,477 to 2,877 s each on 16 vCPUs (AMD EPYC, Intel Xeon).", "r²SCAN single point with half a core hole, and its absorption at that density, in VASP, 2 runs (167 to 168 atoms): 1,760 to 3,117 s each on 16 vCPUs (AMD EPYC, Intel Xeon).", "LAK single point with a core hole, and its absorption at that density, in VASP, 2 runs (167 to 168 atoms): 2,422 to 2,620 s each on 16 vCPUs (AMD EPYC, Intel Xeon).", "LAK ground state, with core levels and field gradients, in VASP, 2 runs (167 to 168 atoms): 596 to 698 s each on 16 vCPUs (Intel Xeon)."]}